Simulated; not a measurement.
{"material": "A free film of rutile (P4₂/mnm) TiO2 with (100) faces, 6 layers of cations thick, in a 2×2 cell, at its crystal's own lattice, with 8 × (H2O taken up) on each face of the cell", "series": ["A free film of rutile (P4₂/mnm) TiO2 with (100) faces, 6 layers of cations thick, in a 2×2 cell, at its crystal's own lattice, with n × (H2O taken up) on each face of the cell. What changes is the number n.", "A free film of rutile (P4₂/mnm) TiO2 with (100) faces, 6 layers of cations thick, in a 2×2 cell, at its crystal's own lattice, with both faces ended alike. What changes is the ending."], "method": "Plane-wave PAW DFT in VASP 6.6.1, with static nuclei and a 600 eV cutoff, on a neutral periodic film of Ti24O64H32 with 14 Å of vacuum and a dipole correction. It was cut from the crystal's r²SCAN+rVV10 structure (indexed on a cell of 4.584, 4.584 and 2.951 Å at 90.0°, 90.0° and 90.0°), with a face of 5.901 × 9.168 Å at 90.0°. Energies are on a 2×1 k-mesh that is shifted off Γ. Levels are on a 2×2 one with Γ, which can miss a band's edge, and so are HSE06's energies, as differences from r²SCAN+rVV10's. One-shot HSE06 is HSE06's energy and levels on r²SCAN+rVV10's orbitals, without self-consistency. There is no vibrational energy, substrate or electrode. The learned potential PET-MAD, with an electrostatic term of ours, relaxed 954 arrangements of a face on 1 cut of the crystal, with the inside held, and then 48 whole films. With its steps, r²SCAN+rVV10 relaxed 8 structures, and this is the lowest that keeps the phase. The others ended +0.01, +0.28, +0.32, +0.35, +0.45, +0.61 and +0.61 eV from it. No larger cell was searched, and no other phase unless the film fell into it. Its cations were cut only as they can be in the face's smallest cell. Every atom was free, with no symmetry. The other functionals' values are single points on that structure and on its crystal's. By our own marks, a film keeps its phase if at most a twentieth of its middle layers' bonds break, as few are new, and as vectors they lie within 0.35 Å of the crystal's on average. A bond that moves by over 1.2 Å counts as broken.", "known_errors": ["r²SCAN+rVV10's adsorption energies of water, with no vibrations, against 10 heats measured on oxides' powders: 39% off on average (our mark is 25%), and 10 are too large in size; the changes between them are 59% off (mark 50%), and 26 of 33 go the right way. This missed our marks.", "r²SCAN+rVV10's adsorption energies of water and ammonia, with no vibrations, against 6 from thermal desorption off single faces of TiO2 and MgO: 24% off on average (our mark is 25%), and 5 are too large in size; the changes between them are 40% off (mark 50%), and 6 of 6 go the right way. This met our marks.", "r²SCAN+rVV10's surface energies with water, against 7 measured on powders: 62% off on average (our mark is 25%), and 0 are too large in size; the changes between them are 92% off (mark 50%), and 13 of 17 go the right way. This missed our marks.", "The crystals' ionisation energies in HSE06, one-shot or self-consistent, against 9 from photoemission on oxides and GaN: 7% off on average (our mark is 10%), and 3 are too large in size; the changes between them are 71% off (mark 50%), and 24 of 27 go the right way. This missed our marks.", "A search with twice the effort, from another seed, found a lower form, by over 0.02 J/m², in 3 of 34 films with an ending or moved ions that keep their phase. The largest gain was 0.09 J/m², or 8% of their mean surface energy.", "The records give the forms so found, but a film with no such start may have missed as much.", "With hydrogen on the faces, the levels depend on which of several nearly tied arrangements is lowest. In 33 of our first 94 watered films with several forms, those within 0.1 eV of each other differed by over 0.5 eV in the vacuum's step, and by up to 1.9 eV, or 30% of an ionisation energy.", "In PBEsol, Quantum ESPRESSO's energies for each area differ from VASP's by 1.1% on average, in 82 of our bare films.", "On average over the 83 of our bare TiO2 films that had both, one-shot HSE06 differs from self-consistent HSE06 by 1.2% in the energy for each area, -0.04 eV (-0.4%) in the ionisation energy and +0.40 eV (+10.1%) in the gap.", "All these functionals put the anatase, brookite and α-PbO₂-type crystals under rutile, but calorimetry has the first two 27 and 7 meV per cation over it (Ranade et al., 2002), so comparisons of TiO2's phases are biased against rutile."], "doubts": ["Some of these results are doubtful; see the notes after them."], "thickness_at_the_crystal's_density_nm": 1.38, "r²SCAN+rVV10_phase": "Of the 72 bonds that its middle has as cut, it has broken 0, and it has made 0 new. As vectors they lie 0.08 Å from the crystal's. The coordination there is 5.9. So it keeps its phase.", "energies": {"about": "The film's energy over that of its crystal and the gases, for the area of its two faces, so it's their mean. The cell takes up 16 H2O, as free molecules at 0 K.", "surface_energy_J_per_m2": {"r²SCAN+rVV10": -1.105, "r²SCAN": -1.027, "PBEsol": -1.159, "LDA": -1.725, "one-shot HSE06": -0.789}, "the_compound's_usual_phase": "rutile (P4₂/mnm)", "the_film's_energy_over_that_phase's_crystal_and_the_gases_meV_per_cation": {"r²SCAN+rVV10": -311.0, "r²SCAN": -289.0, "PBEsol": -326.2, "LDA": -485.4, "one-shot HSE06": -222.1}, "coverage": "14.79 × (H2O taken up) per nm²", "energy_of_the_change_from_the_bare_film_eV": {"for": "each (H2O taken up)", "r²SCAN+rVV10": -0.958, "r²SCAN": -0.822, "PBEsol": -0.833, "LDA": -1.181, "one-shot HSE06": -0.65, "methods_agree_on_the_sign": "yes"}}, "r²SCAN+rVV10_stress": {"about": "The film's stress beyond its crystal's, as the mean of its two faces. It's positive where a face would shrink, and x is along the cell's first axis.", "surface_stress_N_per_m": {"xx": 1.51, "yy": -0.93, "xy": 0.11}}, "levels_eV": {"the_top's_vacuum_over_the_bottom's": {"r²SCAN+rVV10": 0.02, "r²SCAN": 0.02, "PBEsol": 0.02, "LDA": 0.02}, "about_the_edges": "Against the vacuum beside each face. The film's own edges are its last filled and first empty levels, wherever in the film they lie. The crystal's edges are those of the bulk, placed by the mean potential at the middle layers' cations, so they leave out surface states and confinement.", "the_film's_own_edges": {"r²SCAN+rVV10": {"top": {"ionisation_energy": 6.73, "electron_affinity": 4.22}, "bottom": {"ionisation_energy": 6.71, "electron_affinity": 4.2}, "gap": 2.51}, "one-shot HSE06": {"top": {"ionisation_energy": 7.42, "electron_affinity": 3.3}, "bottom": {"ionisation_energy": 7.4, "electron_affinity": 3.28}, "gap": 4.12}}, "the_crystal's_edges": {"r²SCAN+rVV10": {"top": {"ionisation_energy": 6.57, "electron_affinity": 4.37}, "bottom": {"ionisation_energy": 6.55, "electron_affinity": 4.35}, "gap": 2.2}, "one-shot HSE06": {"top": {"ionisation_energy": 7.26, "electron_affinity": 3.44}, "bottom": {"ionisation_energy": 7.24, "electron_affinity": 3.42}, "gap": 3.81}}, "change_in_the_crystal's_ionisation_energy_from_the_bare_film_as_the_faces'_mean": {"r²SCAN+rVV10": -1.12, "one-shot HSE06": -1.12, "methods_agree_on_the_sign": "yes"}}, "r²SCAN+rVV10_structure": {"about": "Coordinations are Hoppe's effective ones, with their weighted bond lengths. An anion's charge is Bader's, with its hydrogens'. A face's anions are those down to 1.2 Å under its outer layer of cations.", "space_group_within_0.05_A": "Pc", "its_cut_leaves_two_like_faces": true, "the_crystal": {"coordination": 6.0, "bond_A": 1.954, "bader_charge_e": 2.37, "anions": ["16 O on 3 cations at 1.95 Å, -1.18 e"]}, "layers_of_cations_from_the_top": {"coordination": [5.4, 5.8, 5.9, 5.9, 5.8, 5.4], "bond_A": [1.938, 1.946, 1.951, 1.951, 1.946, 1.938], "bader_charge_e": [2.32, 2.36, 2.36, 2.36, 2.36, 2.32]}, "spacings_between_them_A": [2.266, 2.325, 2.273, 2.325, 2.266], "their_changes_from_the_crystal's_percent": [-1.1, 1.4, -0.8, 1.4, -1.1], "each_face's_anions_and_any_foreign_ones_inside": {"top": ["4 O on 2 cations at 1.88 Å, -1.15 e", "4 O on 3 cations at 1.97 Å, -1.20 e", "4 OH2 on 0 cations, +0.02 e", "4 OH2 on 1 cation at 2.17 Å, +0.01 e"], "bottom": ["4 O on 2 cations at 1.88 Å, -1.15 e", "4 O on 3 cations at 1.97 Å, -1.20 e", "4 OH2 on 0 cations, +0.02 e", "4 OH2 on 1 cation at 2.17 Å, +0.01 e"]}, "cell_A": [[5.901, 0.0, 0.0], [0.0, 9.168, 0.0], [0.0, 0.0, 33.6]], "fractional_positions": {"H": "0.6200 0.2165 0.7910; 0.1270 0.7154 0.7908; 0.4696 0.9650 0.7893; 0.9726 0.4640 0.7893; 0.0801 0.3149 0.7789; 0.5804 0.8172 0.7787; 0.0015 0.6760 0.7521; 0.4973 0.1767 0.7520; 0.8156 0.3834 0.7427; 0.3150 0.8837 0.7426; 0.9222 0.9501 0.7182; 0.4222 0.4501 0.7182; 0.6738 0.0013 0.7105; 0.1737 0.5012 0.7105; 0.8124 0.5040 0.7093; 0.3124 0.0041 0.7092; 0.0623 0.7540 0.2909; 0.5623 0.2540 0.2908; 0.9234 0.2512 0.2895; 0.4235 0.7512 0.2895; 0.1719 0.2001 0.2819; 0.6719 0.7001 0.2819; 0.0645 0.6336 0.2574; 0.5650 0.1333 0.2573; 0.2458 0.9266 0.2480; 0.7490 0.4260 0.2479; 0.3291 0.5668 0.2211; 0.8290 0.0650 0.2210; 0.7207 0.2139 0.2107; 0.2183 0.7148 0.2107; 0.8734 0.4655 0.2091; 0.3681 0.9664 0.2090", "O": "0.9362 0.3605 0.7849; 0.4357 0.8612 0.7849; 0.9983 0.6613 0.7809; 0.4916 0.1626 0.7809; 0.7380 0.4131 0.7172; 0.2378 0.9133 0.7171; 0.7654 0.9150 0.7167; 0.2655 0.4150 0.7166; 0.4992 0.1637 0.6978; 0.9993 0.6637 0.6978; 0.5000 0.6735 0.6973; 0.0001 0.1735 0.6973; 0.5000 0.8687 0.6458; 0.0000 0.3687 0.6458; 0.0026 0.8661 0.6454; 0.5026 0.3661 0.6454; 0.7516 0.1120 0.6289; 0.2516 0.6120 0.6289; 0.7501 0.6127 0.6289; 0.2501 0.1127 0.6288; 0.2502 0.4120 0.5764; 0.7502 0.9120 0.5764; 0.2517 0.9121 0.5763; 0.7517 0.4121 0.5763; 0.0010 0.6627 0.5608; 0.5010 0.1627 0.5607; 0.5008 0.6623 0.5606; 0.0008 0.1623 0.5605; 0.0010 0.8595 0.5077; 0.5010 0.3595 0.5077; 0.5006 0.8594 0.5077; 0.0006 0.3593 0.5077; 0.2506 0.6094 0.4924; 0.7506 0.1094 0.4924; 0.7509 0.6095 0.4923; 0.2509 0.1095 0.4923; 0.2508 0.4123 0.4395; 0.7508 0.9123 0.4395; 0.7509 0.4127 0.4393; 0.2510 0.9127 0.4393; 0.5016 0.1621 0.4237; 0.0016 0.6621 0.4237; 0.0001 0.1620 0.4236; 0.5001 0.6620 0.4236; 0.0000 0.8626 0.3712; 0.5000 0.3626 0.3712; 0.0015 0.3619 0.3712; 0.5014 0.8619 0.3711; 0.2525 0.1161 0.3547; 0.7524 0.6161 0.3547; 0.7498 0.1187 0.3543; 0.2498 0.6187 0.3543; 0.7499 0.9234 0.3027; 0.2499 0.4235 0.3027; 0.7491 0.4137 0.3023; 0.2490 0.9136 0.3023; 0.0152 0.1649 0.2834; 0.5152 0.6650 0.2834; 0.9876 0.6632 0.2829; 0.4877 0.1630 0.2829; 0.2397 0.9126 0.2192; 0.7448 0.4115 0.2191; 0.6849 0.1103 0.2151; 0.1844 0.6110 0.2151", "Ti": "0.7456 0.7494 0.6707; 0.2454 0.2494 0.6707; 0.7516 0.2489 0.6703; 0.2516 0.7489 0.6703; 0.0012 0.0005 0.6034; 0.5012 0.5005 0.6034; 0.5009 0.0037 0.6027; 0.0009 0.5037 0.6026; 0.2519 0.7535 0.5339; 0.7519 0.2534 0.5339; 0.7503 0.7524 0.5338; 0.2503 0.2524 0.5338; 0.5004 0.5025 0.4662; 0.0004 0.0024 0.4662; 0.5020 0.0034 0.4662; 0.0020 0.5034 0.4662; 0.7509 0.2536 0.3974; 0.2509 0.7536 0.3974; 0.2512 0.2505 0.3966; 0.7511 0.7505 0.3966; 0.0014 0.4988 0.3297; 0.5014 0.9988 0.3297; 0.9953 0.9994 0.3294; 0.4954 0.4993 0.3293"}}, "notes_on_the_results": {"doubts": ["Some of its molecules are on no cation, and can turn at little cost, so its levels and the vacuum's step are those of just one of many nearly tied arrangements."]}, "run_times": ["a crystal's r²SCAN+rVV10 relaxation in VASP, with steps from PET-MAD (6 atoms): 218 s on 8 vCPUs (AMD EPYC).", "a search of the faces with the learned potential PET-MAD, 5 runs (18 to 120 atoms): 155 to 1,504 s each on 16 vCPUs (AMD EPYC, Intel Xeon).", "a film's r²SCAN+rVV10 relaxation in VASP, with steps from PET-MAD (18 atoms): 491 s on 8 vCPUs (Intel Xeon).", "a film's r²SCAN+rVV10 relaxation in VASP, with steps from PET-MAD, 20 runs (120 atoms): 1,000 to 2,574 s each on 32 vCPUs (AMD EPYC, Intel Xeon).", "relaxations with the learned potential PET-MAD (120 atoms): 131 s on 8 vCPUs (Intel Xeon).", "a film's single points in VASP, in r²SCAN+rVV10, r²SCAN, PBEsol and the LDA, with Bader's charges by critic2 (120 atoms): 2,094 s on 32 vCPUs (Intel Xeon).", "a film's one-shot HSE06 single point in VASP, after one in r²SCAN+rVV10 (120 atoms): 2,934 s on 32 vCPUs (Intel Xeon).", "a crystal's single points in VASP, in r²SCAN+rVV10, r²SCAN, PBEsol and the LDA, with Bader's charges by critic2, 3 runs (6 to 24 atoms): 78 to 435 s each on 8 vCPUs (AMD EPYC, Intel Xeon).", "a crystal's one-shot HSE06 single point in VASP, after one in r²SCAN+rVV10 (24 atoms): 330 s on 16 vCPUs (Intel Xeon).", "a crystal's one-shot HSE06 single point in VASP, after one in r²SCAN+rVV10, 2 runs (6 atoms): 182 to 351 s each on 8 vCPUs (AMD EPYC).", "a film's single points in VASP, in r²SCAN+rVV10, r²SCAN, PBEsol and the LDA, with Bader's charges by critic2 (18 atoms): 339 s on 8 vCPUs (AMD EPYC).", "a film's one-shot HSE06 single point in VASP, after one in r²SCAN+rVV10 (18 atoms): 301 s on 16 vCPUs (AMD EPYC).", "a film's HSE06 single point in VASP, after one in r²SCAN+rVV10 (18 atoms): 3,705 s on 32 vCPUs (AMD EPYC).", "a crystal's HSE06 single point in VASP, after one in r²SCAN+rVV10 (6 atoms): 1,736 s on 16 vCPUs (AMD EPYC).", "a molecule's r²SCAN+rVV10 relaxation in VASP, and its single points in the other functionals (3 atoms): 457 s on 16 vCPUs (AMD EPYC)."]}